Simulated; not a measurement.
{"formula": "Ba2U(SH)S4", "space_group": "Cmc2_1", "property": "refractive index and optical absorption", "method": {"name": "r²SCAN+rVV10 by independent particles, moved to HSE06's gap, without excitons, local fields, phonons or spin–orbit coupling", "program": "dft", "known_error": "We have no test on magnets, and in our tests on 54 other crystals with direct gaps over 1.2 eV, it missed the refractive index measured below the gap by 3% on average."}, "notes": ["Spin–orbit coupling, which is left out, splits a partly filled f shell, and may change the gap and this spectrum markedly.", "The onsets share the error of HSE06's gap. We have no test on such magnets, and in our tests on four magnetic dioxides of actinides HSE06 missed the measured gap by 0.3 eV on average.", "The remaining notes are on the crystal's structure and ground state.", "A partly filled 5f shell has several states in r²SCAN, and a calculation can end in one that is up to 0.1 eV per atom above the lowest, with another gap and another ranking of the magnetic orders.", "The ground state's moments on uranium are the spins alone, without the orbital moments that spin–orbit coupling brings. The real moments on uranium, and their order, may be quite different, or they may vanish.", "r²SCAN puts the filled 5f levels of uranium too high and the empty ones too low, so the real gap may be much wider than r²SCAN's.", "With spin–orbit coupling a gap in r²SCAN+rVV10 is usually too narrow, so it needn't be nearer the real one than the gap without.", "r²SCAN+rVV10 can choose the wrong magnetic order, or give one to a crystal that really has none."], "caution": "Some of these results are doubtful; see the notes after them.", "structure": {"cell": {"a": 4.201, "b": 17.515, "c": 12.417}, "sites": [["Ba", "4a", 0, 0.1138, 0], ["Ba", "4a", 0, 0.1266, 0.3643], ["U", "4a", 0, 0.1913, 0.6731], ["H", "4a", 0, 0.473, 0.3072], ["S", "4a", 0, 0.0532, 0.6477], ["S", "4a", 0, 0.2957, 0.0346], ["S", "4a", 0, 0.3084, 0.3128], ["S", "4a", 0, 0.34, 0.6798], ["S", "4a", 0, 0.4986, 0.9087]], "relaxed_in": "r²SCAN+rVV10", "starting_structure": "a calculated one from the Alexandria database"}, "values": {"refractive_index_at_long_wavelengths": 2.28, "electronic_permittivity": 5.2, "refractive_index_at_589_nm": 2.41, "refractive_index_at_589_nm_by_polarisation": {"along a": 2.44, "along b": 2.52, "along c": 2.27}, "birefringence_at_long_wavelengths": 0.195, "birefringence_at_589_nm": 0.247, "abbe_number": null, "onset_of_direct_absorption_at_1_per_μm_eV": 2.75, "onset_above_band_gap_eV": 0.4, "onset_of_direct_absorption_at_10_per_μm_eV": 3.41, "direct_absorption_at_589_nm_per_μm": 0, "efficiency_of_an_ideal_solar_cell_0.5_μm_thick_by_direct_absorption_percent": 7.3}, "ground_state": {"method": "r²SCAN+rVV10", "program": "dft", "energy_above_hull_meV_per_atom": 10, "magnetic_order": "antiferromagnetic"}, "notes_on_the_results": {"notes": ["Every transition is moved up by 1.30 eV, which makes the least direct gap 2.36 eV, as in HSE06. That is also its band gap, to within 0.02 eV.", "The transition across r²SCAN+rVV10's least direct gap is forbidden or nearly so: its Kane energy 2|p|²/m is under 0.01 eV. The first transition at that point whose mean Kane energy is 1 eV or more lies 2.99 eV higher.", "Direct absorption that is under 1 per μm, but can still matter in a thick piece, begins at the least direct gap of 2.36 eV.", "Some polarisation reaches 1 per μm at 2.73 eV, and at 2.99 eV all of them do, a spread of 0.27 eV. By axis, it is first reached at 2.97 eV along a, 2.73 eV along b and 2.99 eV along c.", "Up to 9 eV, the mean ε₂, smoothed by 0.1 eV, has peaks of 0.41 at 2.9 eV, 3.8 at 4.3 eV, 4.8 at 5.6 eV and 7.2 at 8.1 eV.", "The mean index rises by 0.1251 from 656 to 486 nm, for an Abbe number of 11.3, which doesn't count, since the crystal absorbs at or near those wavelengths.", "Sunlight (AM1.5G) offers 8.3 mA/cm² above the band gap of 2.34 eV, of which a film 500 nm thick on a mirror, with no reflection at its front, absorbs 3.9. With only the radiative loss of a perfect absorber with that gap, a film's efficiency would be 7.3%. That is as uncertain as the absorption near the edge.", "The shift exceeds the gap that it corrects, so the strength of the absorption near the edge is uncertain. Where that absorption is strong, the index is uncertain too, even at long wavelengths. In a magnet one shift for all transitions is crude, and those within an ion's own shell, which colour many such crystals, are missing. With uranium, spin–orbit coupling could lower the edge by anything from almost nothing to about 1.2 eV, and no value from this spectrum is corrected for that. If p, d or f levels of uranium form a band edge, spin–orbit coupling mixes them, which can brighten a weak or forbidden transition, though not one that parity forbids, and can shrink the spread between polarisations. r²SCAN+rVV10 misplaces the f levels of uranium, so the transitions from or to them are unreliable."]}, "run_times": {"this_property": ["HSE06 single point with band energies, 2 runs (36 atoms, 6 k-points, bands at 6 k-points, spin-polarised): 18 to 24 min each on 32 vCPUs (Intel Xeon).", "PBEsol+U single point, with its SCF unconverged (36 atoms, 4 k-points, spin-polarised): 7.4 min on 4 vCPUs (Intel Xeon).", "PBEsol+U single point, 2 runs (36 atoms, 4 k-points, spin-polarised): 80 s to 14 min each on 4 vCPUs (Intel Xeon).", "PBEsol+U search for the lowest filling of the orbitals (36 atoms, 4 k-points, spin-polarised, light settings): 19 min on 4 vCPUs (Intel Xeon).", "r²SCAN+rVV10 single point with independent-particle optics, 2 runs (36 atoms, 72 k-points, spin-polarised): 12 min (1 k-point for the optics, 142 empty bands) and 2.3 h (253 empty bands, k·p interpolation between the k-points) on 16 vCPUs (Intel Xeon).", "Together these used 64 vCPU-hours."]}}